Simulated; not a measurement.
{"formula": "RbCoZrSe3", "space_group": "P2_1/m", "property": "effective masses", "method": {"name": "r²SCAN+rVV10 without spin–orbit coupling or phonons, as the bare bands' conductivity masses, averaged over each edge's carriers at 300 K", "program": "The DFT code and BoltzTraP2 26.3.1", "known_error": "We have no test on magnets or on bands as narrow as its holes', whose masses depend strongly on the functional, and whose real carriers often hop as small polarons."}, "notes": ["A carrier's mass is the harmonic mean over directions.", "The distance to the next band is the least at one k-point, among the states within 0.1 eV of the edge.", "The moments are held in their order, which a real crystal may have lost at 300 K. Another order, even of nearly the same energy, can halve or double a heavy mass.", "Values are capped at 50 mₑ. A heavier mass is only rough, and the interpolation's noise can make it far too light.", "Coordinates of k are in the reciprocal axes of the conventional cell.", "The remaining notes are on the crystal's structure and ground state.", "r²SCAN's large moments can open a gap in a chalcogenide or pnictide of Fe, Co or Ni that is really a metal, as FeSe is, though a real gap may also be over twice as wide.", "r²SCAN+rVV10 can choose the wrong magnetic order, or give one to a crystal that really has none."], "caution": "Some of these results are doubtful; see the notes after them.", "structure": {"cell": {"a": 9.029, "b": 3.844, "c": 9.703, "beta": 113.46}, "sites": [["Rb", "2e", 0.2312, 0.25, 0.2531], ["Co", "2e", 0.0812, 0.25, 0.6057], ["Zr", "2e", 0.692, 0.25, 0.164], ["Se", "2e", 0.1131, 0.25, 0.8643], ["Se", "2e", 0.5292, 0.25, 0.8531], ["Se", "2e", 0.7865, 0.25, 0.4587]], "relaxed_in": "r²SCAN+rVV10", "starting_structure": "a calculated one from the Alexandria database"}, "values": {"electron_mass_mₑ": 0.66, "electron_masses_by_direction_mₑ": {"along b": 0.31, "at 17° from the normal to the bc plane": 0.98, "at 17° from c": 3.2}, "electron_density_of_states_mass_mₑ": 0.95, "effective_density_of_conduction_states_at_300_K_per_cm3": 2.3e+19, "conduction_bottom_at": "zone-boundary point k = (0, 0, 0.5)", "distance_to_the_next_conduction_band_of_its_spin_eV": 0.24, "hole_mass_mₑ": 3.9, "hole_masses_by_direction_mₑ": {"along b": 1.6, "at 2° from [101]": 7.8, "at 2° from [10−1]": "over 50"}, "hole_density_of_states_mass_mₑ": 9.1, "effective_density_of_valence_states_at_300_K_per_cm3": 6.9e+20, "valence_top_at": "near k = (0.01, 0.1, −0.1)", "distance_to_the_next_valence_band_of_its_spin_eV": 0.23}, "ground_state": {"method": "r²SCAN+rVV10", "program": "dft", "energy_above_hull_meV_per_atom": 0, "magnetic_order": "antiferromagnetic"}, "notes_on_the_results": {"notes": ["Holes, whose edge lies at a point near k = (0.01, 0.1, −0.1): 1.59 mₑ along b, 7.77 at 2° from [101] and 72 at 2° from [10−1], with a harmonic mean of 3.89. Their density-of-states mass, with all bands and valleys, is 9.08 mₑ. At the edge's own wavevector, the next band of its spin lies 0.67 eV lower. Among the states within 0.1 eV of the edge, that vertical distance falls to about 0.23 eV.", "HSE06 puts the valence top at Γ, so the holes' masses may differ from these.", "The gap of these bands, 0.53 eV, is well under HSE06's, 0.97, but HSE06 can overstate the gaps of such compounds, so either may be the nearer.", "The real crystal may be a metal, without these band edges.", "The remaining notes are on the crystal's structure and ground state.", "Against the structure on which the magnetic orders were first compared, the lowest one's relaxation strains the crystal by up to 1.1% and shifts atoms by up to 0.13 Å."]}, "run_times": {"this_property": ["r²SCAN+rVV10 single point with band energies, 7 runs (12 atoms, 128 k-points, spin-polarised): from 34 s (bands at 52 k-points) to 2.3 min (bands at 257 k-points) on 16 vCPUs, summing to 9.0 min.", "BoltzTraP2, band interpolation and Boltzmann transport (12 atoms, 8 bands, 796 irreducible k-points): 26 s on 4 vCPUs (Intel Xeon).", "Together these used 2.4 vCPU-hours."]}}